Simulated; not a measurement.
{"formula": "K3Sb", "space_group": "Fm-3m", "property": "lattice thermal conductivity", "of": {"temperature_K": 300}, "method": {"name": "the phonons' Boltzmann equation by relaxation times, with three-phonon and isotope scattering, and wave-like tunnelling between branches, on forces from r²SCAN+rVV10", "program": "The DFT code and phono3py 4.13, with our own scripts for the force constants", "known_error": "In our tests near 300 K, some in PBEsol, crystals that were too anharmonic for this method or had imaginary modes came out at 0.3 to 4 times the measured value."}, "notes": ["An element's sites are numbered in the order in which the structure lists them.", "The values leave out spin–orbit coupling.", "The remaining notes are on the crystal's structure and ground state.", "The gap in r²SCAN+rVV10 is typically 20 to 30% too narrow, by our tests.", "With spin–orbit coupling a gap in r²SCAN+rVV10 is usually too narrow, so it needn't be nearer the real one than the gap without."], "caution": "Some of these results are doubtful; see the notes after them.", "values": {"conductivity_W_per_m_K": null}, "structure": {"cell": {"a": 8.382}, "sites": [["K", "4a", 0, 0, 0], ["K", "8c", 0.25, 0.25, 0.25], ["Sb", "4b", 0.5, 0.5, 0.5]], "relaxed_in": "r²SCAN+rVV10", "starting_structure": "a measured one from the Crystallography Open Database"}, "ground_state": {"method": "r²SCAN+rVV10", "program": "dft", "energy_above_hull_meV_per_atom": 0, "magnetic_order": "none"}, "notes_on_the_results": {"notes": ["The conductivity isn't settled, since the fitted force constants give imaginary phonons, among them one of 12i cm⁻¹ at X (in the Brillouin zone of Fm-3m), moving the atoms mostly across the wavevector, with 77% of its kinetic energy on K (55% on K1 and 21% on K2) and 23% on Sb, so the crystal may be unstable at 0 K in this method, though the error from the fit or the k-points can be as large in a soft mode.", "With the imaginary modes simply left out, phono3py gives 0.50 W/(m K) at 300 K, as a mean over directions. That is by relaxation times and tunnelling, and without four-phonon scattering. It may be far off, and counts as no value. In our test in DFT, five real crystals with modes of up to 110i cm⁻¹ came out at 0.3 to 1.9 times their measured conductivities.", "Its harmonic spectrum, by frozen waves, leaves it unsettled whether any mode is imaginary. The lowest came out at 9i cm⁻¹ at X."]}, "run_times": {"this_property": ["Drawing of randomly displaced supercells: 1 s on 4 vCPUs (Intel Xeon).", "r²SCAN+rVV10 single point, 38 runs: from 10 s (32 atoms, 6 k-points) to 34 s (32 atoms, 24 k-points) on 16 vCPUs (AMD EPYC), summing to 9.2 min.", "r²SCAN+rVV10 single point, 38 runs: from 10 s (16 atoms, 2×2×2 k-mesh) to 31 s (24 atoms, 2×2×2 k-mesh) on 4 vCPUs (AMD EPYC), summing to 11 min.", "r²SCAN DFPT permittivity and Born charges with their ground state (4 atoms, 6×6×6 k-mesh, further k-points of its own for the field's response): 18 s on 4 vCPUs (AMD EPYC).", "phono3py, harmonic phonons, after a fit of force constants to given forces (4 atoms, 3,375 q-points): 6 s on 16 vCPUs (Intel Xeon).", "phono3py, phonon Boltzmann transport by relaxation times with three-phonon scattering, after a fit of force constants to given forces (4 atoms, 3,375 q-points): 61 s on 16 vCPUs (AMD EPYC).", "Together these used 3.5 vCPU-hours."]}}